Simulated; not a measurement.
{"formula": "SrMn2F6", "space_group": "C2/m", "property": "refractive index and optical absorption", "method": {"name": "r²SCAN+U by independent particles, moved to HSE06's gap, without excitons, local fields, phonons or spin–orbit coupling", "program": "dft", "known_error": "We have no test on magnets, and in our tests on 54 other crystals with direct gaps over 1.2 eV, it missed the refractive index measured below the gap by 3% on average."}, "notes": ["In a magnet one shift for all transitions is crude, and those within an ion's own shell, which colour many such crystals, are missing.", "The onsets share the error of HSE06's gap. We have no test on such salts of divalent manganese, and in our tests on ten ionic halides without moments, to which it gave 4 to 6 eV, HSE06 was 1.1 to 2.6 eV narrower than the measured band gap.", "The remaining notes are on the crystal's structure and ground state.", "In our tests on five chlorides and bromides, the gap in r²SCAN with a U was up to 1.5 eV too narrow. We have tested no fluoride, whose gap may be several eV too narrow.", "r²SCAN+U can choose the wrong magnetic order, or give one to a crystal that really has none."], "structure": {"cell": {"a": 10.799, "b": 4.085, "c": 7.48, "beta": 120.36}, "sites": [["Sr", "2a", 0, 0, 0], ["Mn", "4i", 0.1753, 0, 0.6046], ["F", "4i", 0.0174, 0, 0.6877], ["F", "4i", 0.2692, 0, 0.3973], ["F", "4i", 0.351, 0, 0.8973]], "relaxed_in": "r²SCAN+U (U = 1.7 eV on Mn)", "starting_structure": "a calculated one from the Alexandria database"}, "values": {"refractive_index_at_long_wavelengths": 1.44, "electronic_permittivity": 2.08, "refractive_index_at_589_nm": 1.45, "birefringence_at_long_wavelengths": 0.008, "birefringence_at_589_nm": 0.009, "abbe_number": 77, "onset_of_direct_absorption_at_1_per_μm_eV": 6.29, "onset_above_band_gap_eV": 1.46, "onset_of_direct_absorption_at_10_per_μm_eV": 8.43, "direct_absorption_at_589_nm_per_μm": 0, "efficiency_of_an_ideal_solar_cell_0.5_μm_thick_by_direct_absorption_percent": 0.0}, "ground_state": {"method": "r²SCAN+U", "program": "dft", "energy_above_hull_meV_per_atom": 39, "magnetic_order": "antiferromagnetic"}, "notes_on_the_results": {"notes": ["Every transition is moved up by 1.13 eV, which makes the least direct gap 4.97 eV, as in HSE06. The band gap in HSE06 is 4.83 eV, and without phonons nothing is absorbed between the two.", "The transition across r²SCAN+U's least direct gap is forbidden or nearly so: its Kane energy 2|p|²/m is under 0.01 eV. No transition at that point up to 3.0 eV higher has a mean Kane energy of 1 eV.", "Direct absorption that is under 1 per μm, but can still matter in a thick piece, begins at the least direct gap of 4.97 eV.", "Some polarisation reaches 1 per μm at 5.81 eV, and at 6.77 eV all of them do, a spread of 0.96 eV. The first polarisation lies at 16° from a and the last at 40° from c, 87° apart."]}, "run_times": {"this_property": ["HSE06 single point with band energies (18 atoms, 24 k-points, bands at 4 k-points, spin-polarised): 63 s on 16 vCPUs (Intel Xeon).", "r²SCAN+U single point with independent-particle optics (18 atoms, 144 k-points, 171 bands, k·p interpolation between the k-points, spin-polarised): 2.4 min on 16 vCPUs (Intel Xeon).", "r²SCAN+U single point with independent-particle optics (18 atoms, 144 k-points, 1 k-point for the optics, 63 empty bands, spin-polarised): 67 s on 16 vCPUs (Intel Xeon).", "Together these used 73 vCPU-minutes."]}}